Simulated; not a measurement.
{"formula": "Sr6PdAu2", "space_group": "Pnnm", "property": "electric field gradients and quadrupole couplings", "method": {"name": "r²SCAN", "program": "our DFT code", "known_error": "These runs use's own PAW data, which differ from the ground state's."}, "notes": ["The gradients are for atoms at rest. Vzz is the tensor's principal value of largest size. A coupling is the size of eQVzz/h, for the isotope's tabulated quadrupole moment Q (Stone, IAEA, INDC(NDS)-0833, 2021). A site's number counts its element's sites in the structure's order.", "Spin–orbit coupling is left out, which can move the gradients at and beside Au. In our tests it moved some heavy elements' by next to nothing, and Bi's in Bi₂Se₃ by over half."], "caution": "Some of these results are doubtful; see the notes after them.", "structure": {"cell": {"a": 7.247, "b": 7.706, "c": 13.226}, "sites": [["Sr", "4g", 0.2289, 0.3298, 0], ["Sr", "8h", 0.2406, 0.8354, 0.1619], ["Pd", "2a", 0, 0, 0], ["Au", "4f", 0, 0.5, 0.1763]], "relaxed_in": "r²SCAN", "starting_structure": "a calculated one from the Alexandria database"}, "values": {"sites": {"Sr1": {"Vzz_1e21_V_per_m2": -0.47, "asymmetry": 0.41, "isotope": "87Sr", "quadrupole_coupling_size_MHz": 3.49, "highest_NQR_line_MHz": 0.573}, "Sr2": {"Vzz_1e21_V_per_m2": 4.7, "asymmetry": 0.87, "isotope": "87Sr", "quadrupole_coupling_size_MHz": 34.7, "highest_NQR_line_MHz": 5.41}, "Pd": {"Vzz_1e21_V_per_m2": -1.22, "asymmetry": 0.23, "isotope": "105Pd", "quadrupole_coupling_size_MHz": 19.5, "highest_NQR_line_MHz": 5.79}, "Au": {"Vzz_1e21_V_per_m2": 4.75, "asymmetry": 0.39, "Vzz_axis": "at 51° to its shortest bond (to Sr)", "isotope": "197Au", "quadrupole_coupling_size_MHz": 62.8, "highest_NQR_line_MHz": 32.2}}}, "ground_state": {"method": "r²SCAN", "program": "our DFT code", "energy_above_hull_meV_per_atom": 16, "magnetic_order": "none", "kind_of_order_is_decided_in_this_method": false}, "notes_on_the_results": {"notes": ["By Löwdin's projections in our DFT code, Au's d orbitals hold 9.69 electrons, and dxy + dx²−y² − (dxz + dyz)/2 − dz² is 0.00, with z along the axis of Vzz. These counts move charge from anions to cations, so they compare only between sites with like neighbours, and to about 0.03 electron. A positive imbalance makes Vzz more positive, but uneven p orbitals, which aren't counted, often outweigh it.", "The gradient at Pd is what is left of large parts that cancel. In our repeats of gradients over 0.3 × 10²¹ V/m² that passed our other checks, our DFT code's and VASP's sizes differed by over a quarter at 3 of 36 sites of Pd.", "The gradient at Au is less sure than the known error says. Those of linear gold(I) were 11 to 38% too small, and those of square-planar gold(III) up to 1.9 mm/s off, most of all where the measured one is near zero.", "At Sr1, Sr2 and Pd, a coarser mesh of k-points may change the gradient by up to a quarter, or by 0.04 × 10²¹ V/m² where it is small.", "Where the asymmetry is near 1, Vzz's sign and axis say little."]}, "run_times": {"this_property": ["Our DFT code, r²SCAN single point with electric field gradients (18 atoms, 280 k-points): 2.9 min on 4 vCPUs (Intel Xeon).", "Our DFT code, r²SCAN single point with electric field gradients on a coarser k-mesh as a check (18 atoms, 120 k-points): 61 s on 4 vCPUs (Intel Xeon).", "Our DFT code, r²SCAN single point (18 atoms, 120 k-points): 26 s on 16 vCPUs (AMD EPYC).", "Together these used 23 vCPU-minutes."]}}